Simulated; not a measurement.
{"formula": "La2S3", "space_group": "Pnma", "property": "point defect", "of": {"defect": "P on S's site", "site": ["S", "4c", 0.1462, 0.25, 0.7802]}, "method": {"name": "r²SCAN+rVV10 supercell at one k-point, searched from several starting structures in PBEsol, corrected for its size, and set against HSE06's band edges", "program": "VASP 6.6.1, with our DFT code for the band edges and the permittivity, and pydefect 0.10.1 for the correction", "known_error": "Twenty-four acceptors' levels were 0.26 eV from measured ones on average, and mostly too deep; formation energies were 0.5 eV off for Schottky and Frenkel pairs, nearly all in halides, and a like calculation of neutral oxygen vacancies was 0.8 eV off."}, "notes": ["Charges from +3 to −1 were calculated, in a supercell of 80 atoms whose images lie 11.2 Å apart. There, at one mean-value k-point, away from Γ, VASP relaxed 18 defect structures with PBEsol, and then, with r²SCAN+rVV10, the best at each charge that the defect held. A relaxation stops, often at its first step in the second functional, once it is predicted to gain under 4 meV more in the first or 8 meV in the second, and that gain is counted. One that runs out of steps may have up to 50 meV left. The size correction (after Kumagai and Oba) uses a static permittivity of 18 to 20 by axis. Of three sites it is on the one that is lowest at a charge of −1, by 0.10 and 0.22 eV in PBEsol. Its other charges were started only there, and on another site its levels may differ.", "Only the nearest neighbours are listed, so longer bonds may be left out.", "The remaining notes are on the crystal's structure and ground state.", "The gap in r²SCAN+rVV10 is typically 20 to 30% too narrow, by our tests."], "caution": "Some of these results are doubtful; see the notes after them.", "structure": {"cell": {"a": 7.587, "b": 4.15, "c": 15.844}, "sites": [["La", "4c", 0.145, 0.25, 0.2045], ["La", "4c", 0.2645, 0.25, 0.9558], ["S", "4c", 0.0103, 0.25, 0.3903], ["S", "4c", 0.1462, 0.25, 0.7802], ["S", "4c", 0.3714, 0.25, 0.567]], "relaxed_in": "r²SCAN+rVV10", "starting_structure": "a measured one from the Crystallography Open Database"}, "values": {"host_band_gap_eV": 1.73, "stable_charges": [3, 1, -1], "further_charges_may_be_stable": true, "transition_levels": [{"charges": "+3/+1", "above_valence_band_eV": 0.48, "below_conduction_band_eV": 1.25}, {"charges": "+1/-1", "above_valence_band_eV": 1.29, "below_conduction_band_eV": 0.44}], "formation_energy_with_fermi_level_at_valence_band_top_eV": {"+3": -1.09, "+2": -0.38, "+1": -0.13, "-1": 2.45}, "formation_energy_with_fermi_level_in_mid_gap_eV": 0.73, "growth_for_these_energies": {"favours_the_defect": "most", "chemical_potentials_from_elements_at_0_K_eV": {"P": -0.41, "S": -1.96}, "in_equilibrium_with": ["solid La₃PS₃ (structure by analogy)", "solid LaPS from the Materials Project"]}}, "ground_state": {"method": "r²SCAN+rVV10", "program": "our DFT code", "energy_above_hull_meV_per_atom": 0, "magnetic_order": "none"}, "notes_on_the_results": {"notes": ["Aligned by the mean electrostatic potential, HSE06's valence-band top lies 0.32 eV below r²SCAN+rVV10's, and its conduction-band bottom 0.12 eV above r²SCAN+rVV10's, whose gap is 1.29 eV with the supercell's settings. Unless it is said below, a deep level stays put while those edges move, so its depth changes by that edge's shift.", "The level (+3/+1) takes more than one electron at once (negative U), and there the charge +2 lies 0.24 eV higher. The level (+1/−1) takes more than one electron at once, but there the charge 0 lies 0.04 eV higher with its electron self-trapped (and its self-interaction taken out), so near that a negative U isn't shown.", "At a charge of −1, it has 5 La at 2.85 to 2.99 Å and 1 S at 3.20 Å, where S had 5 La at 2.87 to 3.04 Å and 1 S at 3.20 Å. At a charge of +1, it has 1 S at 2.18 Å and 3 La at 2.96 to 2.99 Å, where S had 5 La at 2.87 to 3.04 Å and 1 S at 3.20 Å (of which 2 La are now 3.15 Å away), and lies 0.4 Å off the site. At a charge of +3, it has 2 S at 2.12 Å and 2 La at 3.15 Å, where S had 5 La at 2.87 to 3.04 Å and 1 S at 3.20 Å (of which 3 La are now 3.17 to 4.54 Å away and 1 S is now 3.78 Å away), and lies 1.4 Å off the site.", "Much of the conduction-band bottom lies on La, whose 4f levels r²SCAN+rVV10 misplaces, so the defect's levels are less sure than usual.", "These further numbers aren't settled. The distortion that traps the electron costs 0.89 eV, so that its light would peak at 0.43 eV.", "With the Fermi level at the valence-band top, the formation energy is 1.20 eV at a charge of 0. By these runs that charge is never stable.", "With the Fermi level less than 0.36 eV above the valence-band top its energy is below zero, so it would form until it had pushed the Fermi level back.", "The remaining notes are on the crystal's structure and ground state.", "Learned potentials relaxed some other structures of this formula and put them higher, and DFT didn't calculate them, so one may still be lower."]}, "run_times": {"this_property": ["Our DFT code, r²SCAN single point, 2 runs (20 atoms): 29 s (24 k-points) and 52 s (80 k-points) on 4 vCPUs (AMD EPYC).", "Our DFT code, r²SCAN single point with band energies (20 atoms, 24 k-points, bands at 44 k-points): 15 s on 16 vCPUs (AMD EPYC).", "Our DFT code, r²SCAN single point with band energies (20 atoms, 24 k-points, bands at 4 k-points): 21 s on 4 vCPUs (AMD EPYC).", "Our DFT code, HSE06 single point with band energies (20 atoms, 30 k-points, bands at 1 k-point): 2.1 min on 32 vCPUs (AMD EPYC).", "Our DFT code, r²SCAN single point with band energies (20 atoms, 40 k-points, bands at 4 k-points): 22 s on 4 vCPUs (AMD EPYC).", "Our DFT code, r²SCAN DFPT Γ-point phonons, permittivity and Born charges with their ground state (20 atoms, 40 k-points, further k-points of its own for the field's response): 1.7 min on 16 vCPUs (AMD EPYC).", "pydefect, finite-size charge corrections, 24 runs: 2 to 4 s each on 4 vCPUs, summing to 56 s.", "Its runs, timed or not, include those on the perfect crystal, and any on an element, but not those behind its hull of competing phases."]}}